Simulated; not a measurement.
{"formula": "Cr2Mn4Zn3C3", "space_group": "C2/c", "property": "magnetic ground state among collinear orders", "method": {"name": "r²SCAN", "program": "dft", "known_error": "On metals of V to Ni other than oxides and halides in our tests, it told rightly whether a magnet has a net moment or is an antiferromagnet in 82 of 96, made strong magnets' net moments 14% too large on average, and gave moments to 13 of 22 that have no magnetic order. Its competing phases and elements may have used any of our builds. Put on one zero, their energies agreed within 0.13 meV per atom in nine of ten, but about one magnetic run in fifty ended in another state."}, "notes": ["The moments are spins alone, and a site's is that within a sphere whose radius is about 0.4 of its atom's shortest bond.", "A label such as Mn1 counts that element's sites, in the structure's order.", "r²SCAN puts the magnetic metals Cr, Fe and Co too low in energy beside many of their compounds, so one that has been made can seem unstable, most of all where that element is among its competing phases.", "Plain r²SCAN's moments in the antiferromagnetic metals that we tested were about right where the measured ones are large, but 1 to 2 μB too high where those are about 2 μB or less. Plain r²SCAN also gives moments, small or large, to many metals that have no magnetic order."], "caution": "Some of these results are doubtful; see the notes after them.", "values": {"magnetic_order": "antiferromagnetic", "kind_of_order_is_decided_in_this_method": true, "net_moment_μB_per_formula_unit": 0.0, "site_moments_μB": {"Cr": [1.57, -1.57], "Mn1": [2.37, -2.37], "Mn2": [2.66, -2.66]}, "list_of_orders": [{"order": "the ground state's order (spins opposed in all of the Cr–Mn1 pairs at 2.73 Å, all of the Mn1–Mn1 pairs at 2.73 Å, none of the Mn1–Mn2 pairs at 2.77 Å and none at 4.22 Å)", "energy_meV_per_magnetic_atom": -29}, {"order": "spins opposed in none of the Cr–Mn1 pairs at 2.73 Å, all of the Mn1–Mn1 pairs at 2.73 Å, none of the Mn1–Mn2 pairs at 2.77 Å and none at 4.22 Å", "energy_meV_per_magnetic_atom": -2.3}, {"order": "parallel spins (1.9 μB on Cr)", "energy_meV_per_magnetic_atom": 0}, {"order": "Cr opposed to Mn (spins opposed in all of the Cr–Mn1 pairs at 2.73 Å, none of the Mn1–Mn1 pairs at 2.73 Å, none of the Mn1–Mn2 pairs at 2.77 Å and none at 4.22 Å)", "energy_meV_per_magnetic_atom": 8.0}]}, "structure": {"cell": {"a": 8.636, "b": 4.91, "c": 13.219, "beta": 102.49}, "sites": [["Cr", "8f", 0.055, 0.0834, 0.9151], ["Mn", "8f", 0.1124, 0.4188, 0.084], ["Mn", "8f", 0.2191, 0.4165, 0.4106], ["Zn", "4e", 0, 0.5694, 0.25], ["Zn", "8f", 0.1731, 0.0894, 0.2496], ["C", "4c", 0.25, 0.25, 0], ["C", "8f", 0.0838, 0.2485, 0.4997]], "relaxed_in": "r²SCAN", "starting_structure": "a calculated one from the Open Quantum Materials Database"}, "ground_state": {"method": "r²SCAN", "program": "dft", "energy_above_hull_meV_per_atom": 45}, "notes_on_the_results": {"notes": ["By their coarse meshes of k-points, the list's energies can be several meV off.", "Spins are opposed in all of the Cr–Mn1 pairs at 2.73 Å and in all of the Mn1–Mn1 pairs at 2.73 Å.", "This is the lowest state found from 54 collinear starts. The list's distances and energies, per Cr or Mn atom, are from rougher runs with fewer k-points, on one structure close to the final one. With the two compared states relaxed and with the full k-points, this state lies 4.6 meV per Cr or Mn atom below parallel spins. The list leaves out further states, from +13.7 up."]}}